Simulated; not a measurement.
{"formula": "CsI", "space_group": "Pm-3m", "property": "the optical frequencies, with the atoms that move in each", "method": {"name": "lattice dynamics at Γ, starting from the crystal as relaxed in r²SCAN0", "program": "our DFT code", "run_in": "r²SCAN0", "as_run": ["Our DFT code calculated the vibrations at Γ by perturbation theory in r²SCAN0, for the relaxed crystal."], "in_general": "The harmonic frequencies at the zone centre of the primitive cell are calculated in the ground state's own method and magnetic order, for a metal or an insulator. They leave out the longitudinal shift, anharmonicity and the rest of the zone, so they can't show that a crystal is stable. Against 15 or more crystals' measurements, r²SCAN's and HSE06's highest frequency was typically 2 or 3% off, more if soft. Our DFT code gives the force constants, or VASP the forces on displaced atoms, from which our own scripts take them. The scripts impose the crystal's symmetry and the acoustic sum rule, and find the modes."}, "notes": ["Our DFT code calculated the vibrations at Γ by perturbation theory in r²SCAN0, for the relaxed crystal."], "structure": {"cell": {"a": 4.609}, "sites": [["Cs", "1a", 0, 0, 0], ["I", "1b", 0.5, 0.5, 0.5]], "relaxed_in": "r²SCAN0", "starting_structure": "a measured one from the Crystallography Open Database"}, "values": {"lowest_optical_vibration_at_Γ_in_cm⁻¹": 56, "highest_vibration_at_Γ_without_the_longitudinal_shift_in_cm⁻¹": 56}, "notes_on_the_results": {"notes": ["Optical vibrations at Γ in cm⁻¹: 56 (×3). Its kinetic energy is 51% I and 49% Cs. In a polar crystal these are the transverse frequencies.", "Each element's frequency in cm⁻¹, if one of its atoms moved in every primitive cell, all in step, with the other atoms held, as a root mean square over sites and directions: Cs 39 and I 40. The root mean square of all the frequencies at Γ, with the three acoustic ones as zero, is 40 cm⁻¹."]}, "run_times": {"this_calculation": ["Our DFT code, r²SCAN0 DFPT Γ-point phonons with their ground state (2 atoms, 5×5×5 k-mesh): 44 s on 16 vCPUs (Intel Xeon)."]}}